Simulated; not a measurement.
{"series": "A molecule breaks one of a surface atom's bonds (the proton's relay: none; the surface: amorphous SiO₂ with 4.1 OH per nm²; the site: 1; the bond: to *O (a back bond); the atom's end groups: Cl; the atom's bonds to the solid: 3)", "what_changes": "the etchant", "about": "These values are gathered from the members' own records, and the series may have further members that aren't given here. A pair of members is compared in the methods that have both. The methods disagree on it if two put it in opposite orders, each by more than any stated margin, and it's otherwise too close to tell if one is within that margin. Signs are counted likewise. A percentage is null where the mean size is within the margin. Agreement between methods doesn't show that they're right.", "quantities": [{"quantity": "the barrier from the lowest earlier minimum on the surface to the saddle, in eV", "methods_and_checks": ["Plane-wave PAW DFT on slabs in VASP 6.6.1, with no zero-point terms. A learned potential proposed the structures, r²SCAN+rVV10 converged them, and any other method is a single point on those. Where 17 saddles from the same search were set against experiments, mostly for small molecules on silicon and metals, r²SCAN+rVV10's energy from the gas was off by 0.38 eV on average (70% of their mean size), and too low in 16. Against seven measured activation energies of eliminations from silanes, halodisilanes and germanes in the gas, r²SCAN+rVV10 with zero-point terms was off by 0.18 eV on average (8%), and missed our mark on the changes between like reactions (0.28 eV off, or about 100% of their mean size). On those molecules ωB97M-V (7%) and CCSD(T) (5%) met our marks. The highest step of one atom's removal didn't predict the measured activation energies of eight whole etches of Si and SiO₂, and missed our mark. Three of those, all by halogens or their atoms, had a stage for which no path to a stable product was found, and the other five were off by 0.8 eV on average (about 80%). These checks, and any counts of repeated searches, are from calculations in our DFT code, another code. The quickest 26 of 28 steps that were searched afresh in both codes had the same sort of outcome, though in one a search found only a part of the path. Their r²SCAN+rVV10 barriers and other energies differed by a mean 0.018 eV (under 2%), and by at most 0.05 eV but for two reaction energies (0.13 and 0.28 eV), whose searches probably found different products. The other 2 weren't compared. RPBE has no dispersion term, so can put a state that dispersion binds, as it does a large adsorbed molecule, far too high. The methods' agreement is therefore also counted without it. A value “on a cluster” is a hybrid's on the slab, corrected to the named method on a cluster that is cut from it, and so isn't independent of that hybrid's."], "members": [{"member": "Cl₂", "note": "Its own record lists a doubt.", "r²SCAN+rVV10": 2.96, "CCSD(T) on a cluster": 3.56, "HSE06-D3(BJ)": 3.19, "rev-vdW-DF2": 2.72, "RPBE": 2.73, "ωB97M-V on a cluster": 3.53}, {"member": "HCl", "note": "Its own record lists a doubt.", "r²SCAN+rVV10": 1.32, "CCSD(T) on a cluster": 1.55, "HSE06-D3(BJ)": 1.34, "rev-vdW-DF2": 1.24, "RPBE": 1.41, "ωB97M-V on a cluster": 1.42}, {"member": "HF", "note": "Its own record lists a doubt.", "r²SCAN+rVV10": 1.31, "CCSD(T) on a cluster": 1.58, "HSE06-D3(BJ)": 1.43, "rev-vdW-DF2": 1.29, "RPBE": 1.46, "ωB97M-V on a cluster": 1.45}], "agreement": {"margin": 0.03, "all methods but CCSD(T) on a cluster and RPBE and ωB97M-V on a cluster": {"on_each_member's_sign": {"agree": 3, "disagree": 0}, "on_each_pair's_order": {"agree": 2, "disagree": 0, "too_close_to_tell": 1}}, "all methods": {"on_each_member's_sign": {"agree": 3, "disagree": 0}, "on_each_pair's_order": {"agree": 2, "disagree": 0, "too_close_to_tell": 1}}, "HSE06-D3(BJ) against r²SCAN+rVV10": {"on_each_member's_sign": {"agree": 3, "disagree": 0}, "on_each_pair's_order": {"agree": 2, "disagree": 0, "too_close_to_tell": 1}, "mean_difference": 0.123, "mean_absolute_difference_as_percent_of_the_mean_size": 6.6, "mean_absolute_difference_in_changes_between_members_as_percent_of_their_mean_size": 12.7}, "rev-vdW-DF2 against r²SCAN+rVV10": {"on_each_member's_sign": {"agree": 3, "disagree": 0}, "on_each_pair's_order": {"agree": 2, "disagree": 0, "too_close_to_tell": 1}, "mean_difference": -0.113, "mean_absolute_difference_as_percent_of_the_mean_size": 6.1, "mean_absolute_difference_in_changes_between_members_as_percent_of_their_mean_size": 13.3}, "CCSD(T) on a cluster against r²SCAN+rVV10": {"on_each_member's_sign": {"agree": 3, "disagree": 0}, "on_each_pair's_order": {"agree": 2, "disagree": 0, "too_close_to_tell": 1}, "mean_difference": 0.367, "mean_absolute_difference_as_percent_of_the_mean_size": 19.7, "mean_absolute_difference_in_changes_between_members_as_percent_of_their_mean_size": 22.4}, "RPBE against r²SCAN+rVV10": {"on_each_member's_sign": {"agree": 3, "disagree": 0}, "on_each_pair's_order": {"agree": 2, "disagree": 0, "too_close_to_tell": 1}, "mean_difference": 0.00333, "mean_absolute_difference_as_percent_of_the_mean_size": 8.4, "mean_absolute_difference_in_changes_between_members_as_percent_of_their_mean_size": 23.0}, "ωB97M-V on a cluster against r²SCAN+rVV10": {"on_each_member's_sign": {"agree": 3, "disagree": 0}, "on_each_pair's_order": {"agree": 2, "disagree": 0, "too_close_to_tell": 1}, "mean_difference": 0.27, "mean_absolute_difference_as_percent_of_the_mean_size": 14.5, "mean_absolute_difference_in_changes_between_members_as_percent_of_their_mean_size": 28.5}}}, {"quantity": "the largest rise on the whole way from the reactants to the products, any desorption included, in eV", "methods_and_checks": ["Plane-wave PAW DFT on slabs in VASP 6.6.1, with no zero-point terms. A learned potential proposed the structures, r²SCAN+rVV10 converged them, and any other method is a single point on those. Where 17 saddles from the same search were set against experiments, mostly for small molecules on silicon and metals, r²SCAN+rVV10's energy from the gas was off by 0.38 eV on average (70% of their mean size), and too low in 16. Against seven measured activation energies of eliminations from silanes, halodisilanes and germanes in the gas, r²SCAN+rVV10 with zero-point terms was off by 0.18 eV on average (8%), and missed our mark on the changes between like reactions (0.28 eV off, or about 100% of their mean size). On those molecules ωB97M-V (7%) and CCSD(T) (5%) met our marks. The highest step of one atom's removal didn't predict the measured activation energies of eight whole etches of Si and SiO₂, and missed our mark. Three of those, all by halogens or their atoms, had a stage for which no path to a stable product was found, and the other five were off by 0.8 eV on average (about 80%). These checks, and any counts of repeated searches, are from calculations in our DFT code, another code. The quickest 26 of 28 steps that were searched afresh in both codes had the same sort of outcome, though in one a search found only a part of the path. Their r²SCAN+rVV10 barriers and other energies differed by a mean 0.018 eV (under 2%), and by at most 0.05 eV but for two reaction energies (0.13 and 0.28 eV), whose searches probably found different products. The other 2 weren't compared. RPBE has no dispersion term, so can put a state that dispersion binds, as it does a large adsorbed molecule, far too high. The methods' agreement is therefore also counted without it. A value “on a cluster” is a hybrid's on the slab, corrected to the named method on a cluster that is cut from it, and so isn't independent of that hybrid's."], "members": [{"member": "Cl₂", "note": "Its own record lists a doubt.", "r²SCAN+rVV10": 2.96, "CCSD(T) on a cluster": 3.56, "HSE06-D3(BJ)": 3.19, "rev-vdW-DF2": 2.72, "RPBE": 2.79, "ωB97M-V on a cluster": 3.53}, {"member": "HCl", "note": "Its own record lists a doubt.", "r²SCAN+rVV10": 1.32, "CCSD(T) on a cluster": 1.55, "HSE06-D3(BJ)": 1.34, "rev-vdW-DF2": 1.24, "RPBE": 1.41, "ωB97M-V on a cluster": 1.42}, {"member": "HF", "note": "Its own record lists a doubt.", "r²SCAN+rVV10": 1.31, "CCSD(T) on a cluster": 1.58, "HSE06-D3(BJ)": 1.43, "rev-vdW-DF2": 1.29, "RPBE": 1.46, "ωB97M-V on a cluster": 1.45}], "agreement": {"margin": 0.03, "all methods but CCSD(T) on a cluster and RPBE and ωB97M-V on a cluster": {"on_each_member's_sign": {"agree": 3, "disagree": 0}, "on_each_pair's_order": {"agree": 2, "disagree": 0, "too_close_to_tell": 1}}, "all methods": {"on_each_member's_sign": {"agree": 3, "disagree": 0}, "on_each_pair's_order": {"agree": 2, "disagree": 0, "too_close_to_tell": 1}}, "HSE06-D3(BJ) against r²SCAN+rVV10": {"on_each_member's_sign": {"agree": 3, "disagree": 0}, "on_each_pair's_order": {"agree": 2, "disagree": 0, "too_close_to_tell": 1}, "mean_difference": 0.123, "mean_absolute_difference_as_percent_of_the_mean_size": 6.6, "mean_absolute_difference_in_changes_between_members_as_percent_of_their_mean_size": 12.7}, "rev-vdW-DF2 against r²SCAN+rVV10": {"on_each_member's_sign": {"agree": 3, "disagree": 0}, "on_each_pair's_order": {"agree": 2, "disagree": 0, "too_close_to_tell": 1}, "mean_difference": -0.113, "mean_absolute_difference_as_percent_of_the_mean_size": 6.1, "mean_absolute_difference_in_changes_between_members_as_percent_of_their_mean_size": 13.3}, "CCSD(T) on a cluster against r²SCAN+rVV10": {"on_each_member's_sign": {"agree": 3, "disagree": 0}, "on_each_pair's_order": {"agree": 2, "disagree": 0, "too_close_to_tell": 1}, "mean_difference": 0.367, "mean_absolute_difference_as_percent_of_the_mean_size": 19.7, "mean_absolute_difference_in_changes_between_members_as_percent_of_their_mean_size": 22.4}, "RPBE against r²SCAN+rVV10": {"on_each_member's_sign": {"agree": 3, "disagree": 0}, "on_each_pair's_order": {"agree": 2, "disagree": 0, "too_close_to_tell": 1}, "mean_difference": 0.0233, "mean_absolute_difference_as_percent_of_the_mean_size": 7.3, "mean_absolute_difference_in_changes_between_members_as_percent_of_their_mean_size": 19.4}, "ωB97M-V on a cluster against r²SCAN+rVV10": {"on_each_member's_sign": {"agree": 3, "disagree": 0}, "on_each_pair's_order": {"agree": 2, "disagree": 0, "too_close_to_tell": 1}, "mean_difference": 0.27, "mean_absolute_difference_as_percent_of_the_mean_size": 14.5, "mean_absolute_difference_in_changes_between_members_as_percent_of_their_mean_size": 28.5}}}, {"quantity": "the saddle's energy from the gas, in eV", "methods_and_checks": ["Plane-wave PAW DFT on slabs in VASP 6.6.1, with no zero-point terms. A learned potential proposed the structures, r²SCAN+rVV10 converged them, and any other method is a single point on those. Where 17 saddles from the same search were set against experiments, mostly for small molecules on silicon and metals, r²SCAN+rVV10's energy from the gas was off by 0.38 eV on average (70% of their mean size), and too low in 16. Against seven measured activation energies of eliminations from silanes, halodisilanes and germanes in the gas, r²SCAN+rVV10 with zero-point terms was off by 0.18 eV on average (8%), and missed our mark on the changes between like reactions (0.28 eV off, or about 100% of their mean size). On those molecules ωB97M-V (7%) and CCSD(T) (5%) met our marks. The highest step of one atom's removal didn't predict the measured activation energies of eight whole etches of Si and SiO₂, and missed our mark. Three of those, all by halogens or their atoms, had a stage for which no path to a stable product was found, and the other five were off by 0.8 eV on average (about 80%). These checks, and any counts of repeated searches, are from calculations in our DFT code, another code. The quickest 26 of 28 steps that were searched afresh in both codes had the same sort of outcome, though in one a search found only a part of the path. Their r²SCAN+rVV10 barriers and other energies differed by a mean 0.018 eV (under 2%), and by at most 0.05 eV but for two reaction energies (0.13 and 0.28 eV), whose searches probably found different products. The other 2 weren't compared. RPBE has no dispersion term, so can put a state that dispersion binds, as it does a large adsorbed molecule, far too high. The methods' agreement is therefore also counted without it. A value “on a cluster” is a hybrid's on the slab, corrected to the named method on a cluster that is cut from it, and so isn't independent of that hybrid's."]}, {"quantity": "the adsorption energy, in eV", "methods_and_checks": ["Plane-wave PAW DFT on slabs in VASP 6.6.1, with no zero-point terms. A learned potential proposed the structures, r²SCAN+rVV10 converged them, and any other method is a single point on those. Where 17 saddles from the same search were set against experiments, mostly for small molecules on silicon and metals, r²SCAN+rVV10's energy from the gas was off by 0.38 eV on average (70% of their mean size), and too low in 16. Against seven measured activation energies of eliminations from silanes, halodisilanes and germanes in the gas, r²SCAN+rVV10 with zero-point terms was off by 0.18 eV on average (8%), and missed our mark on the changes between like reactions (0.28 eV off, or about 100% of their mean size). On those molecules ωB97M-V (7%) and CCSD(T) (5%) met our marks. The highest step of one atom's removal didn't predict the measured activation energies of eight whole etches of Si and SiO₂, and missed our mark. Three of those, all by halogens or their atoms, had a stage for which no path to a stable product was found, and the other five were off by 0.8 eV on average (about 80%). These checks, and any counts of repeated searches, are from calculations in our DFT code, another code. The quickest 26 of 28 steps that were searched afresh in both codes had the same sort of outcome, though in one a search found only a part of the path. Their r²SCAN+rVV10 barriers and other energies differed by a mean 0.018 eV (under 2%), and by at most 0.05 eV but for two reaction energies (0.13 and 0.28 eV), whose searches probably found different products. The other 2 weren't compared. RPBE has no dispersion term, so can put a state that dispersion binds, as it does a large adsorbed molecule, far too high. The methods' agreement is therefore also counted without it. A value “on a cluster” is a hybrid's on the slab, corrected to the named method on a cluster that is cut from it, and so isn't independent of that hybrid's."]}, {"quantity": "the reaction energy, in eV", "methods_and_checks": ["Plane-wave PAW DFT on slabs in VASP 6.6.1, with no zero-point terms. A learned potential proposed the structures, r²SCAN+rVV10 converged them, and any other method is a single point on those. Where 17 saddles from the same search were set against experiments, mostly for small molecules on silicon and metals, r²SCAN+rVV10's energy from the gas was off by 0.38 eV on average (70% of their mean size), and too low in 16. Against seven measured activation energies of eliminations from silanes, halodisilanes and germanes in the gas, r²SCAN+rVV10 with zero-point terms was off by 0.18 eV on average (8%), and missed our mark on the changes between like reactions (0.28 eV off, or about 100% of their mean size). On those molecules ωB97M-V (7%) and CCSD(T) (5%) met our marks. The highest step of one atom's removal didn't predict the measured activation energies of eight whole etches of Si and SiO₂, and missed our mark. Three of those, all by halogens or their atoms, had a stage for which no path to a stable product was found, and the other five were off by 0.8 eV on average (about 80%). These checks, and any counts of repeated searches, are from calculations in our DFT code, another code. The quickest 26 of 28 steps that were searched afresh in both codes had the same sort of outcome, though in one a search found only a part of the path. Their r²SCAN+rVV10 barriers and other energies differed by a mean 0.018 eV (under 2%), and by at most 0.05 eV but for two reaction energies (0.13 and 0.28 eV), whose searches probably found different products. The other 2 weren't compared. RPBE has no dispersion term, so can put a state that dispersion binds, as it does a large adsorbed molecule, far too high. The methods' agreement is therefore also counted without it. A value “on a cluster” is a hybrid's on the slab, corrected to the named method on a cluster that is cut from it, and so isn't independent of that hybrid's."], "members": [{"member": "Cl₂", "note": "Its own record lists a doubt. It's to the lowest product found. The path's own is +0.35 eV in r²SCAN+rVV10, from a higher form of the surface. This value counts from a form of the surface 0.08 eV below the prepared one in r²SCAN+rVV10. ", "r²SCAN+rVV10": -0.12, "HSE06-D3(BJ)": -0.11, "rev-vdW-DF2": -0.11, "RPBE": 0.2}, {"member": "HCl", "note": "Its own record lists a doubt. It's to the lowest product found. The path's own is -0.63 eV in r²SCAN+rVV10.", "r²SCAN+rVV10": -0.99, "HSE06-D3(BJ)": -1.07, "rev-vdW-DF2": -1.01, "RPBE": -1.14}, {"member": "HF", "note": "Its own record lists a doubt. It's to the lowest product found. The path's own is -1.29 eV in r²SCAN+rVV10.", "r²SCAN+rVV10": -1.67, "HSE06-D3(BJ)": -1.61, "rev-vdW-DF2": -1.6, "RPBE": -1.72}], "agreement": {"margin": 0.03, "all methods but RPBE": {"on_each_member's_sign": {"agree": 3, "disagree": 0}, "on_each_pair's_order": {"agree": 3, "disagree": 0}}, "all methods": {"on_each_member's_sign": {"agree": 2, "disagree": 1}, "on_each_pair's_order": {"agree": 3, "disagree": 0}}, "HSE06-D3(BJ) against r²SCAN+rVV10": {"on_each_member's_sign": {"agree": 3, "disagree": 0}, "on_each_pair's_order": {"agree": 3, "disagree": 0}, "mean_difference": -0.00333, "mean_absolute_difference_as_percent_of_the_mean_size": 5.4, "mean_absolute_difference_in_changes_between_members_as_percent_of_their_mean_size": 9.0}, "rev-vdW-DF2 against r²SCAN+rVV10": {"on_each_member's_sign": {"agree": 3, "disagree": 0}, "on_each_pair's_order": {"agree": 3, "disagree": 0}, "mean_difference": 0.02, "mean_absolute_difference_as_percent_of_the_mean_size": 3.6, "mean_absolute_difference_in_changes_between_members_as_percent_of_their_mean_size": 5.8}, "RPBE against r²SCAN+rVV10": {"on_each_member's_sign": {"agree": 2, "disagree": 1}, "on_each_pair's_order": {"agree": 3, "disagree": 0}, "mean_difference": 0.04, "mean_absolute_difference_as_percent_of_the_mean_size": 18.7, "mean_absolute_difference_in_changes_between_members_as_percent_of_their_mean_size": 30.3}}}]}